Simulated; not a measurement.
{"reaction": "[Ru(C₅H₇O₂)(H₂O)₄]²⁺ + C₅H₇O₂⁻ ⇌ [Ru(C₅H₇O₂)₂(H₂O)₂]⁺ + 2 H₂O", "what": "Binding of C₅H₇O₂⁻, to give Ru(III) with 2 × acetylacetonate, at a net charge of +1", "ligand": {"name": "acetylacetonate", "as_a_neutral_molecule": "C₅H₈O₂", "SMILES_without_its_movable_protons,_and_with_its_donors_numbered": "CC(=[O:1])[CH-:3]C(C)=[O:2]"}, "about": "An equilibrium in water at 25 °C and infinite dilution, of the sort that decides what wet etches, cleans and polishes dissolve and keep in solution. A complex here has one central atom, and is given in its lowest form found, with whatever number of bound waters that has. Ions and ligands are crossed to fill series, so many of these species would really precipitate, polymerise or react further, or form too slowly to be seen, and none of that is considered.", "series": ["Binding of C₅H₇O₂⁻, to give M(III) with 2 × acetylacetonate, at a net charge of +1", "Binding of L, with a charge of −1, to give Ru(III) with 2 × L, at a net charge of +1", "Binding of C₅H₇O₂⁻, to give Ru(III) with n × acetylacetonate, at a net charge of +3 − n"], "method": {"solvent": "There are two models of the water, both inside a continuum. The fuller one gives each solute 12 explicit outer waters, beyond any that are bound to its centre. The other has no outer waters. The continuum has no hydrogen bonds, and hydrates small or highly charged ions too weakly, so without outer waters a reaction that neutralises charge is often too favourable by many powers of ten.", "structures": "The learned potential OrbMol-v2, with a cheap continuum and corrections from DFT, searched the number of bound waters, the donors, the protons' places, the shape and the conformation. The lowest forms were then relaxed in B3LYP-D4 by PySCF, in C-PCM water with SMD's radii, with def2-SVP on H to F, def2-TZVP on heavier atoms (less the main groups' f functions), and diffuse functions on N, chalcogens and halogens. They were ranked by their free energy in ωB97M-V, the main method, less 8 kJ/mol for each bound water, which is our estimate of its gain from outer waters. The lowest was given outer waters, as were any close second and any likely form with one or two more bound waters, which may last only among outer ones. The lowest of those was then taken, by that method and the potential's vibrations, or by DFT's own where those were in doubt. It's used in every method. The model with no outer waters uses the form from which that cluster was begun, which needn't be its own lowest. Except under its clusters, a species is described below as it is with no outer waters.", "outer_waters": "The learned potential searched about 250 arrangements of the outer waters on that form, and B3LYP-D4 relaxed the whole of the likeliest cluster in which the solute keeps its protons and ligands. Its vibrations are from one-sided differences of DFT's forces, less the potential's estimate of their anharmonic error. A solute X has the chemical potential of X(H₂O)₁₂, less that of (H₂O)₁₂ at a twelfth of the liquid's concentration. One minimum so stands for the liquid's many arrangements. Bound waters may come off as it relaxes, which leaves more than 12 outer ones, and those further ones are subtracted at water's own chemical potential. The solute's conformation isn't searched again among the waters, so it may keep an inner hydrogen bond that they would really open. A free ligand, or an ion with only water's ligands, usually has the mean of two or three independent searches. Any CCSD(T) value with outer waters is ωB97M-V's, plus what CCSD(T) changes in the reaction without them, in which each proton is for this counted as H₃O⁺ less H₂O. There is none if a species has another form among the waters.", "free_energies": "All methods share the terms for nuclear motion: a rigid rotor with B3LYP-D4's unscaled harmonic vibrations, from differences of its forces, with Grimme's free-rotor entropy for modes under about 100 cm⁻¹. Small imaginary wavenumbers, which waters' nearly free turns often give, count as real. The terms include the spin's multiplicity and the symmetry number, which for a complex and its clusters is that of its donors on the nearest ideal polyhedron, halved if it's chiral and its ligand isn't. A linear complex has the whole molecule's, if that is larger. Other forms, conformers and orbital degeneracy aren't counted. Solutes are at 1 mol/L, and water is the pure liquid.", "energies": "Final energies are single points by PySCF, in the def2-TZVPD basis with density fitting, in SMD's continuum of water at 25 °C, with SMD18's radii for Br and I and at least 2 Å for each metal. Elements past Kr have def2's scalar-relativistic core potentials, and there is no other relativity, no spin–orbit coupling and no counterpoise correction. The second continuum is C-PCM, with 1.2 times the van der Waals radii (1.32 Å for H, and at least 2.4 Å for metals) and no surface tensions. The values in a vacuum are on the same structures. There most ions with two or more negative charges don't bind their last electrons, which only the basis holds in. Open shells are unrestricted. Several fillings of the centre's open shell were tried where its levels lie close.", "water": "With outer waters, a water molecule's chemical potential is the step from (H₂O)₁₂ to (H₂O)₁₃, by the means of about 16 searches of each. Without them, it's that of one molecule in the continuum, at 55.34 mol/L.", "properties": "Charges, spins and Wiberg's bond orders are of ωB97M-V's orbitals in SMD, in intrinsic atomic orbitals that are built on the free atoms' Hartree–Fock orbitals. The frontier levels are that calculation's too, where the lowest empty one is often a diffuse state, and the dipole is about the centre of mass.", "tests": "Of 464 species that were searched again with twice the starts, 13 came out over 14 kJ/mol lower with outer waters, which is 2.5 powers of ten in a constant, and 13 as much higher. The largest fall was 25 kJ/mol. Of 925 searches of outer waters on ions that had several, 1 ended over 25 kJ/mol above their middle one, or the lower of two. Such a stray is left out, but wouldn't be noticed in a complex with a ligand, which nearly always has only one. In 189 reactions with no outer waters, ωB97M-V/def2-QZVPPD was 2.9 kJ/mol from the main method on average (4.2% of their free energies' mean size). In 189 reactions with no outer waters, ωB97M-V by Psi4 was 0.9 kJ/mol from the main method on average (1.3% of their free energies' mean size).", "runs": "The runs below include those on rival forms, whose warnings needn't apply to the forms that are used."}, "results": [{"model": "with 12 outer waters", "equation": "[Ru(C₅H₇O₂)(H₂O)₄]²⁺ + C₅H₇O₂⁻ ⇌ [Ru(C₅H₇O₂)₂(H₂O)₂]⁺ + 2 H₂O", "known_error": "Against 553 binding constants that were measured, or follow from measured constants, ωB97M-V's values with 12 outer waters were 2.5 powers of ten off on average (50% of their mean size), with a mean error of +1.8. The other methods' average misses were: PBE0-D3(BJ) 3.3, r²SCAN-D4 2.9, CCSD(T) 2.5 (on 131). Between like-charged cases that differ only in the ion or the ligand, the 2741 changes were off by 67% of their measured mean size, and 92% of the 1754 of a power of ten or more had the right sign. Within one oxidation state, the 2708 changes were off by 67% of their measured mean size, and 92% of the 1736 of a power of ten or more had the right sign. The check of ωB97M-V, whose marks were 2 powers of ten, 50% and 85%, was missed. For the 172 with a ligand that we class, like this one, as binding by two donors, the mean error was +2.3, with a standard deviation of 1.8. For the 137 with this case's charges, the mean error was +1.3, with a standard deviation of 2.0. For the 27 with this ligand, the mean error was +2.8, with a standard deviation of 1.5. Too few have this ion to give an error for those.", "scatter": "Independent searches of one solute's outer waters scatter by about 6 kJ/mol, which here is a standard deviation of about 1.5 in the value.", "log₁₀ K of binding": {"ωB97M-V": 12.9, "PBE0-D3(BJ)": 14.8, "r²SCAN-D4": 15.0}, "agreement": "The 3 methods agree in sign, and span 2.1, or 16% of ωB97M-V's value. They share the structures and the model of the water, whose errors aren't in that spread."}, {"model": "with no outer waters", "equation": "[Ru(C₅H₇O₂)(H₂O)₄]²⁺ + C₅H₇O₂⁻ ⇌ [Ru(C₅H₇O₂)₂(H₂O)₂]⁺ + 2 H₂O", "known_error": "Against 553 binding constants that were measured, or follow from measured constants, ωB97M-V's values with no outer waters were 9.3 powers of ten off on average (185% of their mean size), with a mean error of +9.3. The other methods' average misses were: PBE0-D3(BJ) 10.0, r²SCAN-D4 10.1, LC-ωPBE-D3(BJ) 10.4, CCSD(T) 9.1 (on 188). Between like-charged cases that differ only in the ion or the ligand, the 2741 changes were off by 121% of their measured mean size, and 93% of the 1754 of a power of ten or more had the right sign. Within one oxidation state, the 2708 changes were off by 120% of their measured mean size, and 93% of the 1736 of a power of ten or more had the right sign. The check of ωB97M-V, whose marks were 2 powers of ten, 50% and 85%, was missed. For the 172 with a ligand that we class, like this one, as binding by two donors, the mean error was +9.8, with a standard deviation of 4.6. For the 137 with this case's charges, the mean error was +7.7, with a standard deviation of 4.2. For the 27 with this ligand, the mean error was +10.1, with a standard deviation of 3.0. Too few have this ion to give an error for those.", "log₁₀ K of binding": {"ωB97M-V": 23.7, "PBE0-D3(BJ)": 24.6, "r²SCAN-D4": 26.2, "LC-ωPBE-D3(BJ)": 24.1}, "agreement": "The 4 methods agree in sign, and span 2.5, or 11% of ωB97M-V's value. They share the structures and the model of the water, whose errors aren't in that spread.", "in_another_continuum": {"ωB97M-V in C-PCM": 30.6}}], "free_energy's_parts_kJ_per_mol": {"ωB97M-V energy in a vacuum": -935.0, "ωB97M-V SMD solvation": 808.6, "B3LYP-D4 nuclear motion, with spin and symmetry": -9.2, "total with no outer waters": -135.5, "ωB97M-V change to the model with outer waters": 61.7, "total with 12 outer waters": -73.8}, "species": [{"species": "[Ru(C₅H₇O₂)(H₂O)₄]²⁺", "spin": "doublet", "spins_tried": ["doublet"], "ωB97M-V_⟨S²⟩": 0.754, "coordination_number": 6, "shape": "octahedral", "opposite_each_other": ["H₂O and H₂O", "H₂O and carbonyl O of C₅H₇O₂", "H₂O and carbonyl O of C₅H₇O₂"], "bonds_to_the_centre": [{"donor": "carbonyl O of C₅H₇O₂", "B3LYP-D4_lengths_Å": [1.971, 1.971], "ωB97M-V_bond_orders": [0.52, 0.52]}, {"donor": "H₂O", "B3LYP-D4_lengths_Å": [2.059, 2.06, 2.102, 2.103], "ωB97M-V_bond_orders": [0.37, 0.37, 0.31, 0.3]}], "ωB97M-V_charges_e": {"Ru": 1.39, "C₅H₇O₂": -0.28, "H₂O, on average": 0.22}, "ωB97M-V_spin_on_the_centre": 0.9, "most_positive_proton": {"on": "O", "ωB97M-V_charge_e": 0.452, "B3LYP-D4_bond_length_Å": 0.974}, "ωB97M-V_levels_eV": {"highest filled": -9.321, "lowest empty": -1.329}, "ωB97M-V_dipole_D": 11.15, "ωB97M-V_SMD_solvation_energy_kJ_per_mol": -864.0, "B3LYP-D4_zero_point_energy_kJ_per_mol": 565.1, "symmetry_number": 2, "searched": {"relaxations by the learned potential": 880, "constitutions ranked by DFT": 47, "forms that DFT began to relax": 12}, "its_clusters_with_outer_waters": [{"hydrogen_bonds_given_to_the_outer_waters": 8, "hydrogen_bonds_taken_from_them": 2, "ωB97M-V_charge_on_them_e": 0.63, "B3LYP-D4_bonds_to_the_centre_Å": {"carbonyl O of C₅H₇O₂": [2.003, 2.007], "H₂O": [2.031, 2.033, 2.06, 2.095]}, "ωB97M-V_chemical_potential_less_that_with_no_outer_waters_kJ_per_mol": -62.6}]}, {"species": "C₅H₇O₂⁻", "spin": "singlet", "ωB97M-V_most_negative_donor's_charge_e": -0.73, "ωB97M-V_levels_eV": {"highest filled": -7.917, "lowest empty": 1.159}, "ωB97M-V_dipole_D": 3.38, "ωB97M-V_SMD_solvation_energy_kJ_per_mol": -252.1, "B3LYP-D4_zero_point_energy_kJ_per_mol": 285.4, "symmetry_number": 1, "searched": {"relaxations by the learned potential": 176, "constitutions ranked by DFT": 1, "forms that DFT began to relax": 3}, "its_clusters_with_outer_waters": [{"hydrogen_bonds_given_to_the_outer_waters": 0, "hydrogen_bonds_taken_from_them": 6, "ωB97M-V_charge_on_them_e": -0.41, "ωB97M-V_chemical_potential_less_that_with_no_outer_waters_kJ_per_mol": -14.3}, {"hydrogen_bonds_given_to_the_outer_waters": 0, "hydrogen_bonds_taken_from_them": 5, "ωB97M-V_charge_on_them_e": -0.37, "ωB97M-V_chemical_potential_less_that_with_no_outer_waters_kJ_per_mol": -11.1}, {"hydrogen_bonds_given_to_the_outer_waters": 0, "hydrogen_bonds_taken_from_them": 5, "ωB97M-V_charge_on_them_e": -0.37, "ωB97M-V_chemical_potential_less_that_with_no_outer_waters_kJ_per_mol": -7.1}]}, {"species": "[Ru(C₅H₇O₂)₂(H₂O)₂]⁺", "spin": "doublet", "spins_tried": ["doublet"], "ωB97M-V_⟨S²⟩": 0.754, "coordination_number": 6, "shape": "octahedral", "opposite_each_other": ["H₂O and carbonyl O of C₅H₇O₂", "H₂O and carbonyl O of C₅H₇O₂", "carbonyl O of C₅H₇O₂ and carbonyl O of C₅H₇O₂"], "bonds_to_the_centre": [{"donor": "carbonyl O of C₅H₇O₂", "B3LYP-D4_lengths_Å": [1.976, 1.977, 2.006, 2.006], "ωB97M-V_bond_orders": [0.5, 0.5, 0.43, 0.43]}, {"donor": "H₂O", "B3LYP-D4_lengths_Å": [2.118, 2.118], "ωB97M-V_bond_orders": [0.29, 0.29]}], "ωB97M-V_charges_e": {"Ru": 1.33, "C₅H₇O₂, on average": -0.36, "H₂O, on average": 0.19}, "ωB97M-V_spin_on_the_centre": 0.88, "most_positive_proton": {"on": "O", "ωB97M-V_charge_e": 0.443, "B3LYP-D4_bond_length_Å": 0.973}, "ωB97M-V_levels_eV": {"highest filled": -8.803, "lowest empty": -0.859}, "ωB97M-V_dipole_D": 6.0, "ωB97M-V_SMD_solvation_energy_kJ_per_mol": -245.8, "B3LYP-D4_zero_point_energy_kJ_per_mol": 725.0, "symmetry_number": 1.0, "searched": {"relaxations by the learned potential": 308, "constitutions ranked by DFT": 25, "forms that DFT began to relax": 8}, "B3LYP-D4_harmonic_wavenumbers_cm⁻¹": "39 47 55 69 76 82 94 101 130 142 146 153 176 179 188 199 200 224 229 260 266 288 293 322 333 380 392 436 449 469 480 519 538 568 569 650 656 674 680 700 706 731 735 826 828 955 956 972 974 1026 1028 1032 1034 1037 1038 1046 1047 1223 1224 1300 1305 1347 1353 1361 1361 1363 1367 1420 1420 1420 1420 1431 1432 1437 1439 1552 1554 1564 1569 1590 1594 3038 3038 3038 3038 3113 3113 3113 3114 3163 3163 3164 3164 3226 3226 3719 3720 3793 3796", "B3LYP-D4_atoms_Å": "Ru 0.000 0.000 0.000; C -1.020 -3.512 -2.226; C -0.231 -2.576 -1.357; O -0.871 -1.540 -0.947; C 1.102 -2.878 -1.019; C 1.915 -2.175 -0.117; C 3.274 -2.696 0.249; O 1.583 -1.081 0.481; H -0.420 -4.365 -2.564; H -1.893 -3.880 -1.664; H -1.404 -2.960 -3.099; H 1.517 -3.794 -1.437; H 4.031 -1.934 0.003; H 3.510 -3.631 -0.273; H 3.320 -2.862 1.338; C 2.469 3.155 1.510; C 1.875 2.173 0.542; O 0.834 1.549 0.964; C 2.439 2.011 -0.738; C 1.921 1.238 -1.787; C 2.557 1.274 -3.146; O 0.881 0.478 -1.703; H 3.366 3.640 1.107; H 1.717 3.923 1.754; H 2.719 2.634 2.449; H 3.320 2.611 -0.963; H 3.436 1.929 -3.171; H 1.818 1.624 -3.885; H 2.849 0.252 -3.436; O -0.955 -0.564 1.804; O -1.668 1.205 -0.503; H -2.263 0.813 -1.166; H -0.612 -0.119 2.598; H -2.232 1.467 0.245; H -1.920 -0.440 1.819", "its_clusters_with_outer_waters": [{"hydrogen_bonds_given_to_the_outer_waters": 4, "hydrogen_bonds_taken_from_them": 5, "ωB97M-V_charge_on_them_e": 0.14, "B3LYP-D4_bonds_to_the_centre_Å": {"carbonyl O of C₅H₇O₂": [1.993, 1.994, 2.019, 2.022], "H₂O": [2.055, 2.099]}, "ωB97M-V_chemical_potential_less_that_with_no_outer_waters_kJ_per_mol": -29.8}], "the_first_cluster's_B3LYP-D4_atoms_Å": "Ru 0.000 0.000 0.000; C -1.097 -2.925 -2.957; C -0.294 -2.230 -1.898; O -0.901 -1.280 -1.279; C 1.014 -2.661 -1.609; C 1.818 -2.227 -0.546; C 3.129 -2.900 -0.268; O 1.505 -1.278 0.271; H -0.494 -3.649 -3.519; H -1.940 -3.452 -2.481; H -1.524 -2.178 -3.644; H 1.402 -3.478 -2.213; H 3.932 -2.146 -0.255; H 3.357 -3.672 -1.012; H 3.096 -3.357 0.734; C 2.504 2.740 2.171; C 1.924 1.979 1.015; O 0.906 1.248 1.303; C 2.480 2.113 -0.270; C 2.004 1.552 -1.464; C 2.662 1.880 -2.772; O 0.988 0.761 -1.556; H 3.378 3.335 1.878; H 1.731 3.406 2.588; H 2.787 2.032 2.965; H 3.345 2.768 -0.357; H 3.554 2.503 -2.637; H 1.942 2.412 -3.415; H 2.932 0.946 -3.290; O -1.076 -0.878 1.573; O -1.440 1.444 -0.249; H -1.995 1.415 -1.081; H -0.861 -0.430 2.442; H -2.045 1.655 0.522; H -2.070 -0.848 1.468; O 0.032 -3.311 2.417; H -0.674 -3.913 2.696; H -0.430 -2.543 2.016; O -2.052 2.357 4.150; H -2.651 2.136 4.879; H -1.382 1.635 4.137; O -0.619 0.675 -3.848; H -0.298 1.363 -4.450; H 0.011 0.685 -3.093; O 1.229 -1.828 4.389; H 1.339 -2.279 5.239; H 0.789 -2.475 3.781; O -3.156 1.998 1.676; H -3.702 2.769 1.376; H -2.805 2.197 2.580; O -0.163 0.421 3.688; H 0.365 -0.302 4.103; H 0.426 0.850 3.030; O -4.641 4.007 0.616; H -4.334 4.893 0.862; H -4.458 3.930 -0.355; O -3.679 -1.109 -1.418; H -2.713 -1.282 -1.410; H -3.868 -0.920 -0.472; O -4.184 3.689 -2.068; H -3.706 2.846 -2.257; H -3.619 4.386 -2.435; O -3.715 -0.586 1.315; H -4.293 -0.984 1.983; H -3.686 0.389 1.508; O 3.166 -0.881 2.567; H 2.580 -1.202 3.283; H 2.617 -0.967 1.763; O -2.892 1.302 -2.458; H -3.320 0.446 -2.206; H -2.148 1.076 -3.070"}], "run_times": ["a search by a learned potential (OrbMol-v2, with a cheap continuum), with single points by B3LYP-D4 in C-PCM water in PySCF, 2 runs (33 atoms): 397 to 502 s each on 16 vCPUs (Intel Xeon).", "relaxation of the likeliest forms by B3LYP-D4 in C-PCM water, in PySCF, 3 runs (30 to 38 atoms): 1,470 to 3,625 s each on 16 vCPUs (AMD EPYC, Intel Xeon).", "a search by a learned potential (OrbMol-v2, with a cheap continuum), with single points and forces by B3LYP-D4 in C-PCM water in PySCF, 3 runs (30 to 41 atoms): 679 to 2,454 s each on 16 vCPUs (AMD EPYC, Intel Xeon).", "a search by a learned potential (OrbMol-v2, with a cheap continuum), with single points by B3LYP-D4 in C-PCM water in PySCF, 2 runs (3 to 14 atoms): 18 to 142 s each on 8 vCPUs (AMD EPYC).", "relaxation of the likeliest forms by B3LYP-D4 in C-PCM water, in PySCF, 2 runs (3 to 14 atoms): 17 to 129 s each on 4 vCPUs (AMD EPYC).", "vibrations by B3LYP-D4 in C-PCM water, in PySCF, 2 runs (3 to 14 atoms): 5 to 218 s each on 4 vCPUs (AMD EPYC).", "def2-TZVPD single points in PySCF, in four functionals in SMD water, and in ωB97M-V also in C-PCM and a vacuum, 5 runs (3 to 27 atoms): 11 to 1,803 s each on 4 vCPUs (AMD EPYC).", "vibrations by B3LYP-D4 in C-PCM water, in PySCF (27 atoms): 1,562 s on 16 vCPUs (AMD EPYC).", "a search of outer waters by a learned potential (OrbMol-v2, with a cheap continuum), 5 runs (50 to 71 atoms): 949 to 1,821 s each on 32 vCPUs (AMD EPYC).", "relaxation with outer waters by B3LYP-D4 in C-PCM water, in PySCF, 2 runs (63 to 71 atoms): 1,944 to 2,575 s each on 32 vCPUs (AMD EPYC, Intel Xeon).", "vibrations with outer waters by B3LYP-D4 in C-PCM water, in PySCF, 18 runs (50 to 71 atoms): 952 to 4,352 s each on 32 vCPUs (AMD EPYC, Intel Xeon).", "def2-TZVPD single points in PySCF, in three functionals in SMD water (63 atoms): 1,295 s on 32 vCPUs (AMD EPYC).", "relaxation with outer waters by B3LYP-D4 in C-PCM water, in PySCF, 3 runs (50 atoms): 524 to 617 s each on 16 vCPUs (AMD EPYC).", "def2-TZVPD single points in PySCF, in three functionals in SMD water, 3 runs (50 atoms): 1,127 to 1,220 s each on 16 vCPUs (AMD EPYC).", "def2-TZVPD single points in PySCF, in four functionals in SMD water, and in ωB97M-V also in C-PCM and a vacuum, 2 runs (35 atoms): 2,034 to 2,140 s each on 8 vCPUs (AMD EPYC, Intel Xeon).", "vibrations by B3LYP-D4 in C-PCM water, in PySCF (35 atoms): 1,922 s on 32 vCPUs (AMD EPYC).", "def2-TZVPD single points in PySCF, in three functionals in SMD water (71 atoms): 1,763 s on 60 vCPUs (AMD EPYC)."]}